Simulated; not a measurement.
{"formula": "NbV2Al", "space_group": "P4/mmm", "property": "magnetic ordering temperature, exchange couplings and magnons", "method": {"name": "r²SCAN linear response, with a classical Monte Carlo", "program": "The DFT code and UppASD 6.0.2"}, "notes": ["The spins are turned slightly, with all the electrons free to relax, and the energy is mapped on E = −Σ J e·e over pairs of unit vectors, so a positive J favours parallel spins.", "The Curie–Weiss temperature is much rougher than an ordering temperature, and can have the wrong sign where couplings compete.", "A coupling's neighbours are the number of such pairs that an atom of its first site has, on average.", "The remaining notes are on the crystal's structure and ground state.", "r²SCAN can give a metal moments that are too large, or that the real one lacks, and can choose the wrong order.", "r²SCAN's large moments on V made several metals' volumes over 5% too large in our tests."], "caution": "Some of these results are doubtful; see the notes after them.", "values": {"neel_temperature_K": 2010, "mean_field_temperature_K": 2510, "curie_weiss_temperature_K": -1490, "model_keeps_the_order": true, "magnon_bandwidth_meV": 791, "fastest_magnon_speed_km_per_s": 200, "mean_spins_with_what_they_induce_μB": {"V": 1.84}, "chief_couplings": [{"pair": "V–V", "distance_Å": 3.07, "neighbours": 4, "spins": "opposed", "J_meV": -77.1}, {"pair": "V–V", "distance_Å": 3.29, "neighbours": 2, "spins": "opposed", "J_meV": -34.2}, {"pair": "V–V", "distance_Å": 4.34, "neighbours": 2, "spins": "parallel", "J_meV": 19.3}, {"pair": "V–V", "distance_Å": 4.34, "neighbours": 2, "spins": "parallel", "J_meV": 14.4}, {"pair": "V–V", "distance_Å": 4.5, "neighbours": 8, "spins": "parallel", "J_meV": 15.3}, {"pair": "V–V", "distance_Å": 5.45, "neighbours": 4, "spins": "opposed", "J_meV": -27.6}, {"pair": "V–V", "distance_Å": 5.45, "neighbours": 4, "spins": "opposed", "J_meV": -15.7}, {"pair": "V–V", "distance_Å": 6.59, "neighbours": 2, "spins": "parallel", "J_meV": -5.6}, {"pair": "V–V", "distance_Å": 6.86, "neighbours": 8, "spins": "opposed", "J_meV": 2.4}]}, "structure": {"cell": {"a": 4.342, "c": 3.293}, "sites": [["Nb", "1a", 0, 0, 0], ["V", "2e", 0, 0.5, 0.5], ["Al", "1c", 0.5, 0.5, 0]], "relaxed_in": "r²SCAN", "starting_structure": "a calculated one from the Alexandria database"}, "ground_state": {"method": "r²SCAN", "program": "dft", "energy_above_hull_meV_per_atom": 76, "magnetic_order": "antiferromagnetic"}, "notes_on_the_results": {"notes": ["The state that began with all its spins parallel has lost its moments, and lies 179 meV per spin above this order in r²SCAN, which is far less than parallel spins do in the model. So its spins don't follow the model, and none of these values can be relied on.", "Its ordering temperature is far above any that has been measured, so it is probably much too high.", "In this calculation it is a metal.", "All of one atom's couplings add up to: V +650 meV. In such a sum each counts as positive where it favours this order. The model fades them out between 12 and 24 Å, and each sum is of the faded ones, though the chief couplings are given whole. In the model, parallel spins lie 518 meV per spin above this order, with the structure held.", "In the model this order is stable against every small turn, so no spiral, canting or other order lies lower.", "The magnons are from linear spin-wave theory without anisotropy. The higher magnons would be broadened by the electrons' spin flips.", "The response is on a k-mesh of 864 points, with a smearing of 0.1 eV.", "A metal's distant couplings converge slowly. In our test on 142 metals of up to 16 atoms, by the force theorem, a k-mesh 1.5 times as fine, with the couplings faded out by 36 Å, changed the mean-field temperature by a median 1%. It changed those stiffnesses and magnon speeds that we would give as values by a median 3%, and one in ten by over 14%, and it reversed the order's stability against small turns in 9 of the metals.", "The remaining notes are on the crystal's structure and ground state.", "The crystal lies 76 meV per atom above another structure of this formula, one built by analogy with a form of Mn₂NbAl, in space group Fm-3m."]}, "run_times": {"this_property": ["r²SCAN single point (8 atoms, 108 k-points, spin-polarised, light settings): 8 s on 4 vCPUs (AMD EPYC).", "r²SCAN single point with exchange couplings (8 atoms, 864 k-points, spin-polarised): 14 min on 4 vCPUs (Intel Xeon).", "UppASD, classical Heisenberg Monte Carlo temperature scan with the model's ground state and spin waves (4 spins and 3,724 couplings per cell, supercells of some thousands of spins): 5.4 min on 4 vCPUs (Intel Xeon).", "Together these used 77 vCPU-minutes."]}}